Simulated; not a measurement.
{"formula": "C13H18BrNO", "space_group": "P2_1", "property": "orbital make-up of the electronic states", "method": {"name": "r²SCAN+rVV10, with Löwdin's projections of the states", "program": "our DFT code", "known_error": "In our tests on 61 crystals, our DFT code and VASP agreed within 0.05 eV on a centre and 1 point on a share nine times in ten, but another choice of orbitals often changes a share by 10 to 60% of itself, and typically moves a centre by 0.1 eV, or by 0.3 for an early metal's d and 0.7 for a metal's p."}, "notes": ["Our DFT code projects the states on free atoms' orbitals, made orthogonal by Löwdin's method, and our own script averages over energy, so counts and shares are approximate.", "A shell's centre is the mean energy of the middle 80% of its filled states, over all its element's atoms, and its marks are the means around their 10% and 90% points. Its count includes its share of the bonds, so a formally empty shell has one too.", "What a shell has below the lowest energy that is counted, as in the 2s bands of N, O and F, is left out, so its count can be short.", "Energies are from the valence-band top, and states are counted down to −12 eV. A shell may have gaps between its marks, so its centre is a mean and needn't be a level. Weight in a distant band can pull a mark far out, and the centre too.", "The shares of the highest filled and the lowest empty state are means over any states that are degenerate with them. Those within 0.3 eV can differ, since a flatter band nearby can outweigh that state.", "The rest of the states lies in shells that aren't named, such as most elements' outer s, or in no orbital, as between the atoms.", "These states are calculated without spin–orbit coupling, which would split Br 4p.", "The remaining notes are on the crystal's structure and ground state.", "In a crystal of molecules, the gap in r²SCAN+rVV10 was typically 35 to 45% narrower than by G₀W₀ in our tests."], "values": {"filled_shells": {"C 2p": {"electrons_per_atom": 2.9, "centre_eV": -4.68, "lower_mark_eV": -8.9, "upper_mark_eV": -1.5}, "H 1s": {"electrons_per_atom": 0.7, "centre_eV": -5.17, "lower_mark_eV": -9.7, "upper_mark_eV": -2.0}, "O 2p": {"electrons_per_atom": 4.8, "centre_eV": -3.19, "lower_mark_eV": -8.0, "upper_mark_eV": -0.5}, "N 2p": {"electrons_per_atom": 3.5, "centre_eV": -3.75, "lower_mark_eV": -9.1, "upper_mark_eV": 0.0}, "Br 4p": {"electrons_per_atom": 5.0, "centre_eV": -2.32, "lower_mark_eV": -5.4, "upper_mark_eV": -0.8}}, "shares_within_0.3_eV_of_the_valence_band_top_percent": {"N 2p": 52, "H 1s": 19, "C 2p": 12, "O 2p": 8, "Br 4p": 2, "the rest": 6}, "shares_within_0.3_eV_of_the_conduction_band_bottom_percent": {"C 2p": 87, "H 1s": 2, "Br 4p": 2, "the rest": 9}, "shares_of_the_highest_filled_state_percent": {"N 2p": 53, "H 1s": 18, "C 2p": 11, "O 2p": 9, "Br 4p": 4, "the rest": 6}, "shares_of_the_lowest_empty_state_percent": {"C 2p": 85, "H 1s": 4, "N 2p": 1, "Br 4p": 1, "the rest": 10}}, "structure": {"cell": {"a": 8.826, "b": 7.134, "c": 9.756, "beta": 97.54}, "sites": [["C", "2a", 0.0221, 0, 0.3596], ["C", "2a", 0.0671, 0.1653, 0.2721], ["C", "2a", 0.0685, 0.7568, 0.8121], ["C", "2a", 0.0889, 0.3677, 0.7242], ["C", "2a", 0.0909, 0.7306, 0.9548], ["C", "2a", 0.1734, 0.8657, 0.7519], ["C", "2a", 0.2164, 0.4521, 0.2697], ["C", "2a", 0.2139, 0.8118, 0.037], ["C", "2a", 0.2967, 0.949, 0.8327], ["C", "2a", 0.301, 0.2241, 0.4315], ["C", "2a", 0.3153, 0.9206, 0.9747], ["C", "2a", 0.3385, 0.5509, 0.3689], ["C", "2a", 0.4084, 0.3923, 0.465], ["H", "2a", 0.0107, 0.6444, 1.0023], ["H", "2a", 0.0499, 0.3294, 0.8221], ["H", "2a", 0.0749, 0.4611, 0.4729], ["H", "2a", 0.0994, 0.2404, 0.6645], ["H", "2a", 0.128, 0.9215, 0.3939], ["H", "2a", 0.137, 0.1031, 0.1978], ["H", "2a", 0.1216, 0.5429, 0.2292], ["H", "2a", 0.1573, 0.8869, 0.6409], ["H", "2a", 0.2009, 0.4339, 0.7477], ["H", "2a", 0.2315, 0.7903, 0.1477], ["H", "2a", 0.2655, 0.3909, 0.1813], ["H", "2a", 0.2747, 0.1501, 0.5235], ["H", "2a", 0.285, 0.6554, 0.4285], ["H", "2a", 0.3517, 0.123, 0.3654], ["H", "2a", 0.3772, 0.0351, 0.7862], ["H", "2a", 0.4145, 0.433, 0.5735], ["H", "2a", 0.4223, 0.6224, 0.3147], ["H", "2a", 0.5241, 0.3569, 0.4458], ["O", "2a", 0.0399, 0.5698, 0.5241], ["N", "2a", 0.1608, 0.3043, 0.3557], ["Br", "2a", 0.4862, 0.0264, 0.0864]], "relaxed_in": "r²SCAN+rVV10", "starting_structure": "a measured one from the Crystallography Open Database"}, "ground_state": {"method": "r²SCAN+rVV10", "program": "our DFT code", "energy_above_hull_meV_per_atom": 182, "magnetic_order": "none"}, "notes_on_the_results": {"notes": ["The remaining notes are on the crystal's structure and ground state.", "Its volume ends 8% smaller than in the measured structure from which it began. The calculation leaves out thermal and zero-point expansion."]}, "run_times": {"this_property": ["Our DFT code, r²SCAN+rVV10 single point with density of states (68 atoms, 36 k-points, 336-point k-mesh for the density of states): 2.7 min on 16 vCPUs (AMD EPYC)."]}}